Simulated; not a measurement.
{"material": "amorphous SiO₂/largely crystalline HfO₂ with an oxide layer of 75% P and 25% Al", "family": "dipole layers between amorphous silica and largely crystalline hafnia", "design": {"dopant": "P", "codopant": "Al", "share": 25}, "added_cations_1e14_per_cm2": {"Al": 1.81, "P": 5.44}, "method": "Learned potentials made this structure. NEP89 quenched the two films, and PET-MAD relaxed them, and then, with every mass set to 25 u, melted the middle of the stack at 5000 K, held it at 3200 K for 4.5 ps, cooled it to 1400 K in 9 ps and then to 100 K, and relaxed it. r²SCAN at 500 eV (PAW, Γ point, dipole correction) then relaxed it for up to 12 steps, towards 0.12 eV/Å. Atoms tagged 0 stayed where the potentials put them, and those tagged 2 moved as one body. The undoped stacks' and crystalline oxides' values were calculated beforehand in the DFT code, with the same PAW files. A threshold shift is the vacuum step of a blank, which is the same stack with a layer of HfO₂, less this stack's. In trials with P alone, no chain of bonds joined the silica to the hafnia in 3 of 16 cells. The shift of such a cell is that of two separate faces with the oxide between them, and not of a bonded gate stack.", "check_against_measurements": "This method missed its check: for six elements, differences between mean shifts were 0.32 V off, where 0.25 was allowed and predicting no change gives 0.44. That supports a large change's direction, and not its size. The other quantities are unchecked. Measured with Al alone, in other stacks: +40 mV for each 10¹⁴/cm² (Suarez-Segovia et al., IEEE Electron Device Letters), and +0.12 V for 0.56 nm of its oxide (Zheng et al., IEEE Transactions on Electron Devices, 2022). No measured shift was compared for P.", "limits": "There is no silicon channel, gate metal or fixed charge, and the layer was put at the interface by hand. The potentials have no explicit long-range electrostatics. PET-MAD's energies favour large dipoles more than r²SCAN's do, so it probably exaggerates differences between layers. The slab's free faces can set its gap. The melt's height is fixed by an assumed volume for each oxide, which the added thickness mostly repeats.", "note": "This is one small glass. Its step scatters from glass to glass by 0.6 to 1.2 V, depending on the layer, so only the mean of many is a prediction. A state's shares are as the DFT code divides it among the atoms, and another division would give other shares.", "zero_of_the_shifts": "The blank only adds HfO₂ to HfO₂, which should shift nothing, yet its vacuum step lies 0.26 ± 0.05 V from that of the stack with no layer, for an unknown cause. So the zero of these shifts is unsure by about that much, and those from the blank were mostly more negative than the measured ones.", "threshold_shift_of_all_cells_V": {"mean": -0.291, "standard_error": 0.093, "cells": 126, "mean_from_the_stack_with_no_layer": -0.027}, "r2SCAN": {"vacuum_step_hafnia_less_silica_eV": 0.772, "slab_gap_eV": 3.129, "highest_filled_state_shares": {"O": 0.96, "Si": 0.0, "Hf": 0.04, "P": 0.0, "Al": 0.0}, "lowest_empty_state_shares": {"O": 0.62, "Si": 0.38, "Hf": 0.0, "P": 0.0, "Al": 0.0}, "threshold_shift_V": -1.738, "largest_force_left_eV_per_angstrom": 0.095, "dopants": {"Al": {"effective_coordination_number": 3.91, "oxygen_bond_angstrom": 1.753, "share_of_its_oxygens_on_Si": 0.0, "share_of_its_oxygens_on_Hf": 0.62}, "P": {"effective_coordination_number": 3.96, "oxygen_bond_angstrom": 1.535, "share_of_its_oxygens_on_Si": 0.17, "share_of_its_oxygens_on_Hf": 0.65}}, "Si_O_Si_bridges": 45, "oxygens_on_one_Si": 6, "O_O_bonds": 0}, "HSE06_on_that_structure": {"vacuum_step_hafnia_less_silica_eV": 0.763, "slab_gap_eV": 4.018}, "structure_from_the_learned_potentials": {"cell_angstrom": [10.5, 10.5, 30.0], "elements": "O Si Si Si O O O Si O O O O O O O Si O O Si Si O O Si O O Si O O Si O Si O Si O Si O O O Si O O O O O Si Si O O O Si O O O O Si O O Si O O O O O Si O Si O Si Si Si O O O O Hf O O O Hf Hf O Hf O Hf Hf O O Hf O O O O Hf O O O O Hf Hf O O O Hf O O Hf O O O O Hf O Hf Hf O O Hf Hf Hf O O O O O O O O O Hf O O Hf Hf Hf Hf O O O O Hf O O O O O P O Al O O O O O O P O O P O O P O O O Al P O O O P", "tags": "00010101100101010011101101110001011110000001000010010101011110101100010112121211111222221212111212222222112122211212121121221211112122121122211111111111111111111111111111", "positions_angstrom": [[7.743, 0.365, 5.66], [9.655, 6.299, 8.279], [7.18, 1.645, 6.535], [8.72, 5.83, 11.049], [1.966, 5.513, 5.862], [2.997, 3.881, 9.855], [10.245, 7.582, 7.494], [1.746, 9.206, 10.381], [0.326, 9.972, 10.412], [6.762, 8.245, 5.465], [7.498, 1.3, 8.113], [1.55, 7.677, 10.851], [8.402, 5.485, 7.628], [8.402, 9.508, 12.022], [0.429, 5.288, 8.2], [2.219, 10.16, 13.299], [3.124, 0.401, 6.886], [3.268, 7.054, 7.624], [1.835, 6.768, 12.151], [3.492, 4.311, 11.32], [7.219, 5.397, 10.614], [9.973, 4.476, 5.908], [5.816, 6.136, 10.955], [6.233, 7.568, 11.681], [5.882, 6.712, 7.453], [10.35, 4.907, 13.172], [8.664, 6.944, 12.211], [7.044, 10.486, 10.279], [1.796, 0.036, 7.756], [5.55, 1.588, 6.336], [4.544, 6.226, 8.211], [0.637, 6.354, 13.114], [3.195, 3.532, 8.303], [9.357, 6.627, 9.804], [1.746, 2.501, 12.577], [1.948, 1.226, 13.561], [0.84, 3.617, 13.317], [1.057, 1.199, 8.651], [6.973, 10.341, 8.662], [4.412, 6.795, 5.326], [4.245, 4.676, 7.828], [9.366, 8.758, 5.474], [4.045, 2.17, 8.411], [4.943, 4.963, 11.676], [7.913, 9.271, 6.054], [8.308, 4.665, 6.231], [7.144, 5.593, 5.427], [2.264, 9.379, 8.802], [3.242, 3.068, 12.314], [2.872, 6.86, 6.046], [5.365, 10.351, 8.304], [4.821, 6.567, 9.756], [7.734, 9.245, 7.703], [2.494, 9.89, 11.695], [6.051, 6.814, 5.841], [1.104, 2.002, 11.174], [7.751, 3.126, 6.205], [8.147, 0.482, 11.398], [3.036, 7.414, 13.067], [5.034, 7.476, 14.324], [1.167, 9.33, 14.181], [1.903, 3.441, 7.291], [9.618, 4.667, 11.704], [0.908, 4.65, 6.768], [2.388, 5.411, 11.611], [7.628, 8.135, 12.352], [0.64, 10.018, 6.785], [0.274, 8.526, 6.294], [4.538, 0.976, 7.454], [0.3, 1.074, 10.127], [1.712, 7.989, 5.656], [9.225, 1.322, 10.513], [0.141, 6.891, 16.355], [2.168, 5.738, 22.853], [7.813, 10.322, 19.52], [10.141, 2.242, 22.646], [8.704, 6.8, 19.926], [2.169, 9.238, 22.856], [10.278, 2.296, 20.379], [10.309, 5.659, 20.512], [4.718, 1.367, 16.906], [7.249, 3.366, 19.465], [2.901, 7.88, 15.589], [3.635, 9.237, 24.253], [6.299, 0.494, 23.151], [7.414, 2.245, 22.854], [4.886, 5.743, 22.669], [6.299, 7.492, 23.152], [3.704, 3.989, 20.875], [4.93, 0.491, 24.626], [2.045, 5.358, 16.726], [7.745, 3.994, 24.67], [0.951, 9.241, 20.077], [7.263, 3.264, 17.229], [7.306, 0.556, 17.841], [7.412, 9.243, 22.856], [9.064, 4.128, 19.856], [3.634, 2.236, 24.253], [8.891, 2.242, 24.234], [10.184, 7.492, 24.601], [7.743, 0.495, 24.669], [10.14, 5.741, 22.646], [3.634, 5.737, 24.251], [4.886, 9.242, 22.67], [0.862, 7.442, 20.958], [3.041, 6.629, 18.121], [2.486, 7.486, 24.669], [6.196, 10.382, 20.753], [2.487, 3.987, 24.669], [4.93, 7.488, 24.626], [1.055, 0.487, 23.134], [4.716, 7.059, 17.354], [0.99, 8.739, 16.224], [1.055, 3.987, 23.131], [0.736, 0.601, 20.967], [2.486, 0.486, 24.674], [3.406, 0.62, 18.088], [8.891, 5.741, 24.234], [8.192, 4.712, 15.93], [9.918, 9.864, 16.552], [10.185, 3.989, 24.602], [6.57, 5.678, 19.111], [10.182, 0.492, 24.602], [4.93, 3.99, 24.627], [5.91, 7.505, 21.07], [4.887, 2.244, 22.67], [0.827, 3.958, 20.978], [2.914, 10.07, 19.981], [4.638, 9.106, 20.569], [4.82, 9.609, 18.485], [2.169, 2.236, 22.855], [5.02, 5.72, 20.612], [1.054, 7.488, 23.131], [8.89, 9.241, 24.234], [10.487, 1.177, 16.602], [7.414, 5.742, 22.854], [10.403, 1.844, 18.395], [2.824, 2.411, 18.986], [7.745, 7.492, 24.668], [6.299, 3.993, 23.152], [10.14, 9.242, 22.646], [3.955, 4.775, 18.684], [1.852, 0.341, 16.775], [6.39, 4.178, 21.052], [9.368, 5.08, 14.395], [3.888, 3.409, 19.48], [6.414, 8.667, 16.058], [5.7, 8.429, 17.611], [1.765, 8.371, 18.114], [7.332, 8.329, 13.934], [8.265, 1.707, 20.181], [8.264, 6.189, 17.477], [3.653, 7.194, 19.981], [6.916, 1.077, 15.117], [7.912, 1.89, 14.294], [6.883, 6.214, 15.254], [3.712, 9.623, 13.95], [3.618, 8.118, 14.3], [10.121, 4.42, 16.78], [7.507, 3.353, 14.416], [0.573, 5.581, 17.079], [5.238, 2.689, 19.249], [7.12, 8.138, 18.646], [9.34, 1.719, 14.893], [6.435, 1.634, 16.775], [7.704, 6.681, 18.798], [9.629, 9.537, 19.452], [7.85, 1.43, 12.76], [0.671, 5.839, 18.623], [6.471, 7.625, 14.98]]}, "structure_after_r2SCAN": {"cell_angstrom": [10.5, 10.5, 30.0], "elements": "O Si Si Si O O O Si O O O O O O O Si O O Si Si O O Si O O Si O O Si O Si O Si O Si O O O Si O O O O O Si Si O O O Si O O O O Si O O Si O O O O O Si O Si O Si Si Si O O O O Hf O O O Hf Hf O Hf O Hf Hf O O Hf O O O O Hf O O O O Hf Hf O O O Hf O O Hf O O O O Hf O Hf Hf O O Hf Hf Hf O O O O O O O O O Hf O O Hf Hf Hf Hf O O O O Hf O O O O O P O Al O O O O O O P O O P O O P O O O Al P O O O P", "tags": "00010101100101010011101101110001011110000001000010010101011110101100010112121211111222221212111212222222112122211212121121221211112122121122211111111111111111111111111111", "positions_angstrom": [[7.743, 0.365, 5.66], [9.655, 6.299, 8.279], [7.18, 1.645, 6.535], [8.677, 5.732, 11.0], [1.966, 5.513, 5.862], [2.981, 3.841, 9.848], [10.245, 7.582, 7.494], [1.722, 9.133, 10.361], [0.303, 9.899, 10.353], [6.762, 8.245, 5.465], [7.498, 1.3, 8.113], [1.475, 7.601, 10.807], [8.402, 5.485, 7.628], [8.44, 9.352, 11.912], [0.429, 5.288, 8.2], [2.158, 10.036, 13.251], [3.124, 0.401, 6.886], [3.268, 7.054, 7.624], [1.733, 6.671, 12.108], [3.445, 4.249, 11.33], [7.172, 5.305, 10.557], [9.973, 4.476, 5.908], [5.787, 6.064, 10.937], [6.229, 7.496, 11.618], [5.882, 6.712, 7.453], [10.275, 4.753, 13.087], [8.604, 6.785, 12.213], [7.014, 10.413, 10.259], [1.796, 0.036, 7.756], [5.55, 1.588, 6.336], [4.544, 6.226, 8.211], [0.546, 6.22, 13.076], [3.195, 3.532, 8.303], [9.303, 6.609, 9.793], [1.731, 2.391, 12.574], [1.915, 1.105, 13.545], [0.794, 3.496, 13.272], [1.057, 1.199, 8.651], [6.973, 10.341, 8.662], [4.412, 6.795, 5.326], [4.245, 4.676, 7.828], [9.366, 8.758, 5.474], [4.045, 2.17, 8.411], [4.89, 4.921, 11.67], [7.913, 9.271, 6.054], [8.308, 4.665, 6.231], [7.144, 5.593, 5.427], [2.264, 9.379, 8.802], [3.216, 2.984, 12.3], [2.872, 6.86, 6.046], [5.365, 10.351, 8.304], [4.791, 6.532, 9.752], [7.734, 9.245, 7.703], [2.484, 9.821, 11.641], [6.051, 6.814, 5.841], [1.097, 1.901, 11.166], [7.751, 3.126, 6.205], [8.148, 0.349, 11.35], [2.976, 7.32, 12.947], [4.96, 7.362, 14.198], [1.057, 9.148, 13.994], [1.903, 3.441, 7.291], [9.616, 4.559, 11.567], [0.908, 4.65, 6.768], [2.301, 5.312, 11.582], [7.624, 8.026, 12.311], [0.64, 10.018, 6.785], [0.274, 8.526, 6.294], [4.538, 0.976, 7.454], [0.287, 1.007, 10.113], [1.712, 7.989, 5.656], [9.208, 1.228, 10.475], [-0.075, 6.565, 16.178], [1.946, 5.26, 22.645], [7.609, 9.898, 19.332], [9.92, 1.764, 22.438], [8.508, 6.338, 19.774], [1.947, 8.76, 22.648], [10.071, 1.841, 20.223], [10.135, 5.202, 20.311], [4.526, 0.899, 16.674], [7.072, 2.906, 19.275], [2.774, 7.683, 15.461], [3.413, 8.759, 24.045], [6.077, 0.016, 22.943], [7.193, 1.767, 22.646], [4.665, 5.265, 22.461], [6.077, 7.014, 22.944], [3.502, 3.533, 20.591], [4.708, 0.013, 24.418], [1.834, 5.028, 16.438], [7.523, 3.516, 24.462], [0.735, 8.792, 19.881], [7.086, 2.905, 17.016], [7.097, 0.224, 17.701], [7.19, 8.765, 22.648], [8.878, 3.684, 19.63], [3.413, 1.758, 24.045], [8.67, 1.764, 24.026], [9.962, 7.014, 24.393], [7.522, 0.017, 24.461], [9.918, 5.263, 22.438], [3.412, 5.259, 24.043], [4.665, 8.764, 22.462], [0.668, 6.98, 20.744], [2.872, 6.24, 17.868], [2.265, 7.008, 24.462], [5.989, 9.928, 20.562], [2.265, 3.509, 24.461], [4.708, 7.01, 24.419], [0.833, 0.009, 22.926], [4.564, 6.635, 17.094], [0.778, 8.431, 16.047], [0.833, 3.509, 22.924], [0.529, 0.143, 20.762], [2.264, 0.009, 24.466], [3.232, 0.175, 17.888], [8.67, 5.263, 24.026], [8.017, 4.405, 15.774], [9.727, 9.587, 16.292], [9.963, 3.511, 24.394], [6.368, 5.235, 18.922], [9.96, 0.014, 24.394], [4.708, 3.513, 24.42], [5.683, 7.038, 20.867], [4.666, 1.766, 22.462], [0.632, 3.498, 20.771], [2.708, 9.616, 19.783], [4.419, 8.658, 20.393], [4.636, 9.177, 18.308], [1.948, 1.758, 22.648], [4.813, 5.26, 20.411], [0.832, 7.01, 22.924], [8.669, 8.763, 24.026], [10.356, 0.884, 16.42], [7.192, 5.264, 22.647], [10.216, 1.432, 18.22], [2.635, 1.982, 18.702], [7.523, 7.014, 24.46], [6.077, 3.515, 22.944], [9.918, 8.764, 22.438], [3.704, 4.359, 18.391], [1.675, -0.043, 16.575], [6.18, 3.701, 20.835], [9.196, 4.821, 14.223], [3.684, 3.0, 19.182], [6.339, 8.385, 16.011], [5.518, 7.989, 17.476], [1.564, 7.998, 17.896], [7.261, 8.253, 13.868], [8.076, 1.256, 20.028], [8.062, 5.821, 17.315], [3.462, 6.742, 19.729], [6.775, 0.803, 14.949], [7.746, 1.684, 14.185], [6.817, 6.014, 14.998], [3.627, 9.496, 13.924], [3.536, 7.978, 14.214], [9.937, 4.074, 16.568], [7.271, 3.122, 14.251], [0.384, 5.246, 16.866], [5.048, 2.314, 18.924], [6.91, 7.705, 18.536], [9.173, 1.565, 14.772], [6.23, 1.275, 16.613], [7.498, 6.252, 18.658], [9.423, 9.096, 19.229], [7.743, 1.244, 12.652], [0.516, 5.445, 18.409], [6.409, 7.439, 14.856]]}, "run_times": ["melt and quench of 2 cells with the learned potential PET-MAD, 64 runs (170 atoms): 2,314 to 6,516 s each on 4 vCPUs (AMD EPYC, Intel Xeon).", "r²SCAN relaxation, 128 runs (170 atoms): 113 to 1,440 s each on 16 vCPUs (AMD EPYC, Intel Xeon).", "HSE06 single point, 3 runs (170 atoms): 576 to 967 s each on 16 vCPUs (AMD EPYC, Intel Xeon)."]}